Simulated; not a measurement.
{"series": "The ions of MoX6, in the gas", "what_changes": "the ligand X", "about": "These values are gathered from the members' own records, and the series may have further members that aren't given here. A pair of members is compared in the methods that have both. The methods disagree on it if two put it in opposite orders, each by more than any stated margin, and it's otherwise too close to tell if one is within that margin. Signs are counted likewise. A percentage is null where the mean size is within the margin. Agreement between methods doesn't show that they're right.", "quantities": [{"quantity": "the vertical ionisation energy, in eV", "methods_and_checks": ["Single points in PySCF, in a triple-zeta basis with diffuse functions (quadruple zeta for CCSD(T)), on ωB97X-D3(BJ) structures, with a shared spin–orbit shift and, unless the value is vertical, zero-point energy. A member may never have been made. The check that follows covers only the members that are marked as within it. On 24 measured vertical ionisation energies of transition metals' compounds (d⁰ and d¹⁰ halides and oxides, metallocenes and two carbonyls), ωB97M-V is off by a mean of 0.22 eV (2.3%), which passes the limit of 5% that was set beforehand, as do its trends."], "members": [{"member": "MoH6 (X = H)", "ωB97M-V": 10.63, "PBE0-D3(BJ)": 10.55, "r²SCAN-D4": 10.54, "B2GP-PLYP-D3(BJ)": 10.74, "CCSD(T)": 10.7}, {"member": "MoMe6 (X = Me)", "ωB97M-V": 8.73, "PBE0-D3(BJ)": 8.44, "r²SCAN-D4": 8.27, "B2GP-PLYP-D3(BJ)": 8.71, "CCSD(T)": 8.72}, {"member": "MoF6 (X = F)", "note": "In the reference determinant of B2GP-PLYP-D3(BJ), MoF6⁺ at the neutral's structure is a mixture of spins (⟨S²⟩ is 0.90, against 0.75 for a pure doublet), which makes B2GP-PLYP-D3(BJ) less sure.", "ωB97M-V": 15.48, "PBE0-D3(BJ)": 14.97, "r²SCAN-D4": 14.32, "B2GP-PLYP-D3(BJ)": 15.65, "CCSD(T)": 15.49}, {"member": "MoCl6 (X = Cl)", "note": "In the reference determinant of B2GP-PLYP-D3(BJ), MoCl6⁺ at the neutral's structure is a mixture of spins (⟨S²⟩ is 0.95, against 0.75 for a pure doublet), which makes B2GP-PLYP-D3(BJ) less sure.", "ωB97M-V": 11.15, "PBE0-D3(BJ)": 10.74, "r²SCAN-D4": 10.49, "B2GP-PLYP-D3(BJ)": 11.04, "CCSD(T)": 10.95}], "agreement": {"margin": 0.05, "all methods": {"on_each_member's_sign": {"agree": 4, "disagree": 0}, "on_each_pair's_order": {"agree": 5, "disagree": 0, "too_close_to_tell": 1}}, "PBE0-D3(BJ) against ωB97M-V": {"on_each_member's_sign": {"agree": 4, "disagree": 0}, "on_each_pair's_order": {"agree": 6, "disagree": 0}, "mean_difference": -0.323, "mean_absolute_difference_as_percent_of_the_mean_size": 2.8, "mean_absolute_difference_in_changes_between_members_as_percent_of_their_mean_size": 6.8}, "r²SCAN-D4 against ωB97M-V": {"on_each_member's_sign": {"agree": 4, "disagree": 0}, "on_each_pair's_order": {"agree": 5, "disagree": 0, "too_close_to_tell": 1}, "mean_difference": -0.593, "mean_absolute_difference_as_percent_of_the_mean_size": 5.2, "mean_absolute_difference_in_changes_between_members_as_percent_of_their_mean_size": 16.4}, "B2GP-PLYP-D3(BJ) against ωB97M-V": {"on_each_member's_sign": {"agree": 4, "disagree": 0}, "on_each_pair's_order": {"agree": 6, "disagree": 0}, "mean_difference": 0.0375, "mean_absolute_difference_as_percent_of_the_mean_size": 0.9, "mean_absolute_difference_in_changes_between_members_as_percent_of_their_mean_size": 4.7}, "CCSD(T) against ωB97M-V": {"on_each_member's_sign": {"agree": 4, "disagree": 0}, "on_each_pair's_order": {"agree": 6, "disagree": 0}, "mean_difference": -0.0325, "mean_absolute_difference_as_percent_of_the_mean_size": 0.6, "mean_absolute_difference_in_changes_between_members_as_percent_of_their_mean_size": 4.0}}}, {"quantity": "the adiabatic ionisation energy, in eV", "methods_and_checks": ["Single points in PySCF, in a triple-zeta basis with diffuse functions (quadruple zeta for CCSD(T)), on ωB97X-D3(BJ) structures, with a shared spin–orbit shift and, unless the value is vertical, zero-point energy. A member may never have been made. Each ion has the lowest form that any start reached. Other isomers weren't searched for, and may lie lower. The check that follows covers only the members that are marked as within it. On 23 measured adiabatic ionisation energies of transition metals' compounds (small oxides, carbonyls, Cp compounds and three monofluorides), ωB97M-V is off by a mean of 0.22 eV (2.9%), which passes the limit of 5% that was set beforehand, as do its trends."], "members": [{"member": "MoH6 (X = H)", "note": "MoH6⁺ has 3 new H–H contacts at a bonding distance (0.88, 0.89 Å). So this value isn't comparable with an intact ion's.", "ωB97M-V": 7.38, "PBE0-D3(BJ)": 7.53, "r²SCAN-D4": 7.84, "B2GP-PLYP-D3(BJ)": 7.55, "CCSD(T)": 7.67}, {"member": "MoMe6 (X = Me)", "note": "MoMe6⁺ has 2 stretched or broken Mo–C bonds (3.24, 4.11 Å) and 1 new C–C contact at a bonding distance (1.53 Å). Without the long bonds, its pieces are C4H12Mo (Hirshfeld charge +0.90) and C2H6 (Hirshfeld charge +0.10). So this value isn't comparable with an intact ion's. ωB97M-V is 0.43 eV from CCSD(T) for this value, so the main value is unsure.", "ωB97M-V": 5.35, "PBE0-D3(BJ)": 5.28, "r²SCAN-D4": 5.47, "B2GP-PLYP-D3(BJ)": 5.66, "CCSD(T)": 5.78}, {"member": "MoF6 (X = F)", "ωB97M-V": 13.52, "PBE0-D3(BJ)": 13.46, "r²SCAN-D4": 13.54, "B2GP-PLYP-D3(BJ)": 13.52, "CCSD(T)": 13.58}, {"member": "MoCl6 (X = Cl)", "note": "MoCl6⁺ has 1 stretched or broken Mo–Cl bond (3.74 Å) and 1 new Cl–Cl contact at a bonding distance (1.98 Å). So this value isn't comparable with an intact ion's. ωB97M-V is 0.48 eV from CCSD(T) for this value, so the main value is unsure. CCSD(T) is unsure, since its triples move it by 0.71 eV for this value.", "ωB97M-V": 8.73, "PBE0-D3(BJ)": 9.1, "r²SCAN-D4": 9.54, "B2GP-PLYP-D3(BJ)": 9.51, "CCSD(T)": 9.21}], "agreement": {"margin": 0.05, "all methods": {"on_each_member's_sign": {"agree": 4, "disagree": 0}, "on_each_pair's_order": {"agree": 6, "disagree": 0}}, "PBE0-D3(BJ) against ωB97M-V": {"on_each_member's_sign": {"agree": 4, "disagree": 0}, "on_each_pair's_order": {"agree": 6, "disagree": 0}, "mean_difference": 0.0975, "mean_absolute_difference_as_percent_of_the_mean_size": 1.9, "mean_absolute_difference_in_changes_between_members_as_percent_of_their_mean_size": 5.9}, "r²SCAN-D4 against ωB97M-V": {"on_each_member's_sign": {"agree": 4, "disagree": 0}, "on_each_pair's_order": {"agree": 6, "disagree": 0}, "mean_difference": 0.352, "mean_absolute_difference_as_percent_of_the_mean_size": 4.0, "mean_absolute_difference_in_changes_between_members_as_percent_of_their_mean_size": 10.5}, "B2GP-PLYP-D3(BJ) against ωB97M-V": {"on_each_member's_sign": {"agree": 4, "disagree": 0}, "on_each_pair's_order": {"agree": 6, "disagree": 0}, "mean_difference": 0.315, "mean_absolute_difference_as_percent_of_the_mean_size": 3.6, "mean_absolute_difference_in_changes_between_members_as_percent_of_their_mean_size": 9.6}, "CCSD(T) against ωB97M-V": {"on_each_member's_sign": {"agree": 4, "disagree": 0}, "on_each_pair's_order": {"agree": 6, "disagree": 0}, "mean_difference": 0.315, "mean_absolute_difference_as_percent_of_the_mean_size": 3.6, "mean_absolute_difference_in_changes_between_members_as_percent_of_their_mean_size": 5.4}}}, {"quantity": "the adiabatic electron affinity, in eV", "methods_and_checks": ["Single points in PySCF, in a triple-zeta basis with diffuse functions (quadruple zeta for CCSD(T)), on ωB97X-D3(BJ) structures, with a shared spin–orbit shift and, unless the value is vertical, zero-point energy. A member may never have been made. Each ion has the lowest form that any start reached. Other isomers weren't searched for, and may lie lower. The check that follows covers only the members that are marked as within it. On 36 measured adiabatic electron affinities of transition metals' compounds (mostly oxides and carbonyls, with only two halides), ωB97M-V is off by a mean of 0.20 eV (9.8%), which passes the limit of 12% that was set beforehand, as do its trends."], "members": [{"member": "MoH6 (X = H)", "ωB97M-V": 1.54, "PBE0-D3(BJ)": 1.45, "r²SCAN-D4": 1.46, "B2GP-PLYP-D3(BJ)": 1.41, "CCSD(T)": 1.48}, {"member": "MoMe6 (X = Me)", "ωB97M-V": 2.0, "PBE0-D3(BJ)": 1.82, "r²SCAN-D4": 1.73, "B2GP-PLYP-D3(BJ)": 1.73}, {"member": "MoF6 (X = F)", "ωB97M-V": 4.24, "PBE0-D3(BJ)": 4.0, "r²SCAN-D4": 3.59, "B2GP-PLYP-D3(BJ)": 3.99, "CCSD(T)": 4.15}, {"member": "MoCl6 (X = Cl)", "note": "ωB97M-V is 0.36 eV from CCSD(T) for this value, so the main value is unsure. CCSD(T) is unsure, since its triples move it by 0.65 eV for this value.", "ωB97M-V": 5.13, "PBE0-D3(BJ)": 4.72, "r²SCAN-D4": 4.42, "B2GP-PLYP-D3(BJ)": 4.42, "CCSD(T)": 4.77}], "agreement": {"margin": 0.05, "all methods": {"on_each_member's_sign": {"agree": 4, "disagree": 0}, "on_each_pair's_order": {"agree": 6, "disagree": 0}}, "PBE0-D3(BJ) against ωB97M-V": {"on_each_member's_sign": {"agree": 4, "disagree": 0}, "on_each_pair's_order": {"agree": 6, "disagree": 0}, "mean_difference": -0.23, "mean_absolute_difference_as_percent_of_the_mean_size": 7.1, "mean_absolute_difference_in_changes_between_members_as_percent_of_their_mean_size": 7.8}, "r²SCAN-D4 against ωB97M-V": {"on_each_member's_sign": {"agree": 4, "disagree": 0}, "on_each_pair's_order": {"agree": 6, "disagree": 0}, "mean_difference": -0.428, "mean_absolute_difference_as_percent_of_the_mean_size": 13.2, "mean_absolute_difference_in_changes_between_members_as_percent_of_their_mean_size": 17.4}, "B2GP-PLYP-D3(BJ) against ωB97M-V": {"on_each_member's_sign": {"agree": 4, "disagree": 0}, "on_each_pair's_order": {"agree": 6, "disagree": 0}, "mean_difference": -0.34, "mean_absolute_difference_as_percent_of_the_mean_size": 10.5, "mean_absolute_difference_in_changes_between_members_as_percent_of_their_mean_size": 13.5}, "CCSD(T) against ωB97M-V": {"on_each_member's_sign": {"agree": 3, "disagree": 0}, "on_each_pair's_order": {"agree": 3, "disagree": 0}, "mean_difference": -0.17, "mean_absolute_difference_as_percent_of_the_mean_size": 4.7, "mean_absolute_difference_in_changes_between_members_as_percent_of_their_mean_size": 8.4}}}, {"quantity": "the peak of the total cross section for ionisation by electrons, in Å²", "methods_and_checks": ["The binary-encounter-Bethe (BEB) model, on PySCF's Hartree–Fock orbitals with its threshold moved to DFT's ionisation energy, or on G₀W₀'s levels from ωB97X-D3(BJ). Both have core potentials beyond Ne. On 1 measured peak cross section of a transition metal's compound, BEB on Hartree–Fock's levels is off by 0.30 Å² (2.0%), but that is too few to judge."], "members": [{"member": "MoH6 (X = H)", "BEB on Hartree–Fock's levels": 8.31, "BEB on G₀W₀'s levels": 8.89}, {"member": "MoMe6 (X = Me)", "BEB on Hartree–Fock's levels": 23.5, "BEB on G₀W₀'s levels": 27.4}, {"member": "MoF6 (X = F)", "BEB on Hartree–Fock's levels": 8.71, "BEB on G₀W₀'s levels": 10.8}, {"member": "MoCl6 (X = Cl)", "BEB on Hartree–Fock's levels": 21.7, "BEB on G₀W₀'s levels": 25.7}], "agreement": {"BEB on G₀W₀'s levels against BEB on Hartree–Fock's levels": {"on_each_member's_sign": {"agree": 4, "disagree": 0}, "on_each_pair's_order": {"agree": 6, "disagree": 0}, "mean_difference": 2.64, "mean_absolute_difference_as_percent_of_the_mean_size": 17.0, "mean_absolute_difference_in_changes_between_members_as_percent_of_their_mean_size": 20.6}}}, {"quantity": "the mean static electronic polarisability, in Å³", "methods_and_checks": ["ωB97M-V without its VV10 term, in PySCF, with all electrons in x2c-TZVPPall and diffuse functions. The polarisability is the electronic part alone, from the dipole in small static fields. The check that follows covers only the members that are marked as within it. On 16 measured polarisabilities (of hydrides, halides, three metallocenes and OsO4), ωB97M-V is off by a mean of 0.31 Å³ (3.6%), which passes the limit of 6% that was set beforehand, as do its trends."], "members": [{"member": "MoH6 (X = H)", "ωB97M-V": 7.31}, {"member": "MoMe6 (X = Me)", "ωB97M-V": 20.4}, {"member": "MoF6 (X = F)", "ωB97M-V": 7.18}, {"member": "MoCl6 (X = Cl)", "ωB97M-V": 22.5}]}]}